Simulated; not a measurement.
{"material": "amorphous SiO₂/largely crystalline HfO₂ with an oxide layer of 50% Dy and 50% P", "family": "dipole layers between amorphous silica and largely crystalline hafnia", "design": {"dopant": "Dy", "codopant": "P", "share": 50}, "added_cations_1e14_per_cm2": {"Dy": 3.63, "P": 3.63}, "method": "Learned potentials made this structure. NEP89 quenched the two films, and PET-MAD relaxed them, and then, with every mass set to 25 u, melted the middle of the stack at 5000 K, held it at 3200 K for 4.5 ps, cooled it to 1400 K in 9 ps and then to 100 K, and relaxed it. r²SCAN in our DFT code at 500 eV (PAW, Γ point, dipole correction) then relaxed it for up to 12 steps, towards 0.12 eV/Å. Atoms tagged 0 stayed where the potentials put them, and those tagged 2 moved as one body. The undoped stacks' and crystalline oxides' values were calculated beforehand in our DFT code, with the same PAW files. A threshold shift is the vacuum step of a blank, which is the same stack with a layer of HfO₂, less this stack's. The learned potential is poor for open 4f shells, so it melted Y in place of Dy, and only the DFT relaxation tells the two apart. There Dy is trivalent, with its 4f electrons held in the core, so their levels are left out of the gap. In trials with P alone, no chain of bonds joined the silica to the hafnia in 3 of 16 cells. The shift of such a cell is that of two separate faces with the oxide between them, and not of a bonded gate stack.", "check_against_measurements": "This method missed its check: for six elements, differences between mean shifts were 0.32 V off, where 0.25 was allowed and predicting no change gives 0.44. That supports a large change's direction, and not its size. The other quantities are unchecked. Measured with Dy alone, in other stacks: about −0.25 V from a 1 nm cap, of which an unknown share reached the interface (Van Elshocht et al., Journal of Vacuum Science and Technology B 27, 209, 2009). No measured shift was compared for P.", "limits": "There is no silicon channel, gate metal or fixed charge, and the layer was put at the interface by hand. The potentials have no explicit long-range electrostatics. PET-MAD's energies favour large dipoles more than r²SCAN's do, so it probably exaggerates differences between layers. The slab's free faces can set its gap. The melt's height is fixed by an assumed volume for each oxide, which the added thickness mostly repeats.", "note": "This is one small glass. Its step scatters from glass to glass by 0.6 to 1.2 V, depending on the layer, so only the mean of many is a prediction. A state's shares are as our DFT code divides it among the atoms, and another division would give other shares.", "caution": "Some of these results are doubtful; see the notes after them.", "zero_of_the_shifts": "The blank only adds HfO₂ to HfO₂, which should shift nothing, yet its vacuum step lies 0.26 ± 0.05 V from that of the stack with no layer, for an unknown cause. So the zero of these shifts is unsure by about that much, and those from the blank were mostly more negative than the measured ones. This layer's mean shift is negative from the blank and positive from the stack with no layer, so the calculation doesn't show which way it moves a threshold.", "threshold_shift_of_all_cells_V": {"mean": -0.204, "standard_error": 0.08, "cells": 128, "mean_from_the_stack_with_no_layer": 0.061}, "r2SCAN": {"vacuum_step_hafnia_less_silica_eV": -0.948, "slab_gap_eV": 4.165, "highest_filled_state_shares": {"O": 0.93, "Si": 0.0, "Hf": 0.04, "Dy": 0.02, "P": 0.0}, "lowest_empty_state_shares": {"O": 0.4, "Si": 0.0, "Hf": 0.6, "Dy": 0.0, "P": 0.0}, "threshold_shift_V": -0.341, "largest_force_left_eV_per_angstrom": 0.108, "dopants": {"Dy": {"effective_coordination_number": 5.16, "oxygen_bond_angstrom": 2.257, "share_of_its_oxygens_on_Si": 0.05, "share_of_its_oxygens_on_Hf": 0.55}, "P": {"effective_coordination_number": 3.83, "oxygen_bond_angstrom": 1.537, "share_of_its_oxygens_on_Si": 0.0, "share_of_its_oxygens_on_Hf": 0.4}}, "Si_O_Si_bridges": 48, "oxygens_on_one_Si": 0, "O_O_bonds": 0}, "structure_from_the_learned_potentials": {"cell_angstrom": [10.5, 10.5, 30.0], "elements": "O O O Si O Si Si Si Si O O O Si O O Si O O Si O Si O O Si O Si O Si O Si O O O O O Si O O Si O Si O O O O O O Si O O O O O O O Si O Si Si Si Si O Si O O O O O Si O O O O Hf O Hf Hf O O O O O O O O O Hf Hf O O O Hf O Hf O O O O Hf O Hf O O O Hf O Hf Hf O O O O Hf Hf Hf O Hf Hf O Hf O O O Hf Hf Hf O O O Hf O Hf O O O O O O O O Hf O O O Dy O P O O O Dy Dy O O O O O O O P P P O O Dy O O O", "tags": "101001111001011111000011000010001111110101010010000100011110101101010100221221221222211121211122222122112111212212211112111122121221112121111222111111111111111111111111", "positions_angstrom": [[2.914, 5.291, 10.224], [8.64, 5.703, 7.64], [2.188, 9.792, 9.279], [5.654, 4.928, 6.831], [6.681, 10.021, 8.94], [5.964, 0.945, 9.213], [0.618, 4.22, 11.944], [2.581, 6.316, 11.461], [1.632, 4.822, 9.319], [6.353, 4.644, 8.277], [8.553, 8.902, 7.522], [0.991, 2.724, 12.338], [1.719, 0.686, 8.621], [8.258, 0.941, 12.074], [7.877, 6.194, 11.953], [9.263, 10.278, 11.517], [4.626, 0.67, 10.098], [0.286, 0.212, 11.864], [2.967, 1.622, 6.052], [2.766, 3.223, 5.741], [8.082, 9.222, 9.02], [2.188, 3.916, 8.11], [7.889, 7.827, 9.843], [1.371, 1.385, 11.525], [8.873, 7.211, 5.493], [7.969, 4.474, 8.487], [9.904, 9.843, 5.481], [2.728, 4.519, 6.695], [9.612, 4.469, 12.483], [0.227, 0.651, 6.022], [0.451, 7.987, 6.863], [4.494, 1.259, 5.559], [7.917, 9.888, 15.685], [9.117, 10.138, 9.889], [8.341, 4.461, 10.039], [2.79, 8.324, 9.48], [1.375, 1.61, 9.905], [6.261, 8.12, 11.884], [8.563, 2.838, 6.099], [2.884, 1.149, 12.016], [8.208, 5.837, 6.07], [6.86, 1.946, 10.143], [2.876, 1.287, 7.646], [5.593, 1.422, 12.393], [8.455, 3.114, 7.713], [5.592, 3.574, 5.965], [1.572, 5.462, 12.42], [9.53, 8.482, 6.309], [0.432, 0.506, 7.638], [6.58, 5.996, 6.022], [1.726, 0.815, 5.36], [1.921, 7.613, 10.692], [4.114, 5.325, 6.956], [0.811, 6.047, 8.649], [7.326, 1.817, 5.684], [7.75, 7.73, 11.463], [4.272, 9.586, 12.297], [4.35, 0.593, 11.716], [4.694, 8.186, 11.622], [1.43, 6.865, 7.397], [7.01, 1.927, 11.769], [1.761, 5.754, 6.246], [8.255, 4.67, 11.622], [0.558, 4.191, 10.323], [8.563, 4.352, 5.414], [3.891, 6.892, 12.222], [5.712, 1.647, 7.798], [4.324, 8.27, 10.026], [5.797, 2.002, 6.227], [8.806, 8.808, 12.096], [2.737, 7.598, 8.027], [9.898, 2.016, 5.718], [8.252, 3.054, 22.826], [9.726, 10.053, 24.211], [7.0, 8.358, 20.948], [9.727, 3.053, 24.211], [1.888, 8.302, 23.108], [4.3, 9.983, 18.695], [0.521, 4.801, 24.579], [3.001, 6.552, 22.823], [9.66, 1.217, 20.821], [5.722, 6.554, 22.629], [8.58, 1.304, 24.64], [3.329, 4.803, 24.637], [8.25, 6.556, 22.827], [9.698, 5.56, 19.371], [5.585, 3.095, 20.511], [3.075, 8.288, 19.308], [0.521, 8.303, 24.582], [9.391, 7.708, 17.576], [5.721, 10.053, 22.63], [5.565, 10.147, 20.44], [1.922, 6.578, 19.042], [0.525, 6.494, 20.477], [0.475, 3.052, 22.623], [5.769, 1.302, 24.586], [3.003, 3.053, 22.823], [8.581, 8.305, 24.64], [4.475, 3.052, 24.213], [6.472, 2.432, 18.644], [7.138, 1.304, 23.115], [3.328, 1.304, 24.636], [4.255, 4.164, 19.571], [4.505, 8.437, 20.783], [7.14, 4.804, 23.113], [3.277, 0.447, 15.244], [5.816, 6.7, 20.416], [0.31, 10.019, 20.581], [0.472, 10.052, 22.624], [6.625, 4.824, 20.954], [0.473, 6.553, 22.624], [8.582, 4.806, 24.639], [8.279, 8.516, 19.212], [7.136, 8.304, 23.116], [1.89, 4.801, 23.108], [1.696, 1.267, 20.938], [3.25, 5.218, 18.124], [2.86, 1.19, 19.063], [7.247, 6.775, 18.952], [4.472, 10.052, 24.214], [1.721, 8.281, 20.997], [6.955, 1.387, 20.93], [1.352, 4.722, 21.031], [8.667, 5.868, 17.691], [1.889, 1.303, 23.107], [9.726, 6.553, 24.211], [9.726, 8.231, 20.554], [5.77, 4.802, 24.584], [4.19, 2.085, 17.63], [4.473, 6.552, 24.214], [5.724, 3.052, 22.629], [8.366, 1.317, 19.233], [4.376, 1.372, 20.457], [7.042, 10.101, 19.016], [3.328, 8.303, 24.635], [1.315, 2.18, 15.09], [0.52, 1.304, 24.579], [4.47, 6.796, 18.929], [4.451, 5.598, 16.546], [9.614, 10.146, 18.814], [0.446, 2.926, 20.465], [3.0, 10.053, 22.824], [8.249, 10.054, 22.827], [5.768, 8.303, 24.588], [7.473, 4.07, 14.967], [9.58, 2.917, 18.966], [5.653, 2.253, 17.308], [9.186, 4.46, 16.351], [1.667, 0.913, 17.147], [0.881, 10.156, 15.209], [4.405, 9.481, 16.439], [0.438, 3.131, 16.986], [8.574, 1.425, 17.09], [6.987, 5.939, 16.43], [7.713, 1.847, 14.813], [1.745, 2.852, 18.947], [5.999, 3.364, 16.387], [6.138, 0.89, 16.619], [5.358, 7.724, 15.608], [1.825, 0.831, 15.54], [7.734, 0.826, 15.941], [5.596, 6.219, 15.727], [1.776, 4.696, 17.006], [5.813, 5.47, 14.411], [0.575, 9.272, 17.156], [1.708, 9.952, 19.144], [7.286, 3.496, 12.282], [2.651, 8.497, 17.216]]}, "structure_after_r2SCAN": {"cell_angstrom": [10.5, 10.5, 30.0], "elements": "O O O Si O Si Si Si Si O O O Si O O Si O O Si O Si O O Si O Si O Si O Si O O O O O Si O O Si O Si O O O O O O Si O O O O O O O Si O Si Si Si Si O Si O O O O O Si O O O O Hf O Hf Hf O O O O O O O O O Hf Hf O O O Hf O Hf O O O O Hf O Hf O O O Hf O Hf Hf O O O O Hf Hf Hf O Hf Hf O Hf O O O Hf Hf Hf O O O Hf O Hf O O O O O O O O Hf O O O Dy O P O O O Dy Dy O O O O O O O P P P O O Dy O O O", "tags": "101001111001011111000011000010001111110101010010000100011110101101010100221221221222211121211122222122112111212212211112111122121221112121111222111111111111111111111111", "positions_angstrom": [[2.919, 5.299, 10.218], [8.64, 5.703, 7.64], [2.194, 9.791, 9.27], [5.654, 4.928, 6.831], [6.681, 10.021, 8.94], [5.961, 0.943, 9.21], [0.622, 4.226, 11.939], [2.59, 6.321, 11.459], [1.637, 4.826, 9.318], [6.353, 4.644, 8.277], [8.553, 8.902, 7.522], [0.978, 2.727, 12.334], [1.719, 0.686, 8.621], [8.278, 0.904, 12.016], [7.86, 6.181, 11.931], [9.299, 10.244, 11.498], [4.624, 0.67, 10.093], [0.314, 0.194, 11.859], [2.967, 1.622, 6.052], [2.766, 3.223, 5.741], [8.082, 9.222, 9.02], [2.188, 3.916, 8.11], [7.877, 7.825, 9.834], [1.382, 1.385, 11.532], [8.873, 7.211, 5.493], [7.969, 4.474, 8.487], [9.904, 9.843, 5.481], [2.728, 4.519, 6.695], [9.617, 4.485, 12.478], [0.227, 0.651, 6.022], [0.451, 7.987, 6.863], [4.494, 1.259, 5.559], [8.076, 9.61, 15.352], [9.15, 10.111, 9.87], [8.344, 4.448, 10.037], [2.798, 8.326, 9.476], [1.381, 1.608, 9.908], [6.273, 8.135, 11.88], [8.563, 2.838, 6.099], [2.9, 1.176, 12.013], [8.208, 5.837, 6.07], [6.86, 1.948, 10.125], [2.876, 1.287, 7.646], [5.621, 1.392, 12.384], [8.455, 3.114, 7.713], [5.592, 3.574, 5.965], [1.583, 5.462, 12.414], [9.53, 8.482, 6.309], [0.432, 0.506, 7.638], [6.58, 5.996, 6.022], [1.726, 0.815, 5.36], [1.932, 7.617, 10.689], [4.114, 5.325, 6.956], [0.811, 6.047, 8.649], [7.326, 1.817, 5.684], [7.757, 7.722, 11.455], [4.262, 9.581, 12.263], [4.355, 0.595, 11.71], [4.708, 8.185, 11.6], [1.43, 6.865, 7.397], [7.032, 1.889, 11.743], [1.761, 5.754, 6.246], [8.257, 4.663, 11.617], [0.564, 4.196, 10.321], [8.563, 4.352, 5.414], [3.906, 6.895, 12.21], [5.712, 1.647, 7.798], [4.336, 8.26, 10.006], [5.797, 2.002, 6.227], [8.84, 8.776, 12.076], [2.737, 7.598, 8.027], [9.898, 2.016, 5.718], [8.329, 2.708, 22.67], [9.802, 9.707, 24.055], [7.105, 8.03, 20.803], [9.804, 2.707, 24.055], [1.965, 7.957, 22.952], [4.399, 9.604, 18.572], [0.598, 4.455, 24.423], [3.078, 6.207, 22.667], [9.742, 0.872, 20.641], [5.799, 6.209, 22.474], [8.657, 0.958, 24.484], [3.406, 4.457, 24.482], [8.327, 6.21, 22.671], [9.748, 5.179, 19.317], [5.648, 2.716, 20.329], [3.183, 7.917, 19.184], [0.598, 7.958, 24.426], [9.489, 7.307, 17.46], [5.798, 9.707, 22.474], [5.67, 9.792, 20.284], [1.945, 6.257, 18.838], [0.612, 6.144, 20.33], [0.552, 2.706, 22.467], [5.846, 0.957, 24.43], [3.08, 2.707, 22.667], [8.658, 7.959, 24.484], [4.552, 2.706, 24.057], [6.547, 2.058, 18.45], [7.216, 0.958, 22.959], [3.405, 0.958, 24.48], [4.278, 3.63, 19.284], [4.611, 8.09, 20.649], [7.217, 4.458, 22.957], [3.31, 0.054, 15.029], [5.917, 6.359, 20.291], [0.405, 9.682, 20.422], [0.549, 9.706, 22.468], [6.646, 4.462, 20.785], [0.55, 6.208, 22.468], [8.659, 4.46, 24.483], [8.378, 8.162, 19.078], [7.214, 7.959, 22.96], [1.967, 4.456, 22.952], [1.778, 0.932, 20.778], [3.272, 4.841, 17.961], [2.945, 0.836, 18.913], [7.329, 6.428, 18.831], [4.549, 9.707, 24.058], [1.826, 7.926, 20.846], [7.036, 1.047, 20.754], [1.467, 4.373, 20.86], [8.748, 5.485, 17.613], [1.966, 0.958, 22.951], [9.803, 6.208, 24.055], [9.829, 7.886, 20.413], [5.847, 4.457, 24.428], [4.287, 1.567, 17.404], [4.55, 6.206, 24.058], [5.802, 2.706, 22.473], [8.459, 0.953, 19.049], [4.454, 0.992, 20.315], [7.134, 9.733, 18.846], [3.405, 7.957, 24.48], [1.297, 1.719, 14.91], [0.598, 0.958, 24.423], [4.503, 6.34, 18.895], [4.496, 5.296, 16.424], [9.715, 9.779, 18.659], [0.509, 2.596, 20.289], [3.077, 9.708, 22.668], [8.326, 9.708, 22.671], [5.846, 7.957, 24.433], [7.539, 3.804, 14.868], [9.615, 2.59, 18.8], [5.737, 1.868, 17.111], [9.258, 4.111, 16.231], [1.753, 0.49, 16.974], [0.944, 9.69, 15.075], [4.491, 9.211, 16.317], [0.477, 2.721, 16.795], [8.718, 1.058, 16.902], [7.041, 5.556, 16.371], [7.822, 1.61, 14.663], [1.76, 2.448, 18.743], [6.003, 3.013, 16.202], [6.295, 0.536, 16.417], [5.496, 7.434, 15.609], [1.86, 0.394, 15.371], [7.876, 0.517, 15.721], [5.672, 5.92, 15.658], [1.821, 4.301, 16.832], [5.892, 5.236, 14.311], [0.71, 8.819, 17.027], [1.815, 9.588, 18.997], [7.331, 3.447, 12.273], [2.799, 8.126, 17.081]]}, "notes_on_the_results": {"known_limit": "Where our DFT code holds a lanthanide's 4f shell in the core, it uses pslibrary's PAW files with an added f projector. That projector was set by agreement with VASP, so a repeat in VASP isn't wholly independent. "}, "run_times": ["melt and quench of 2 cells with the learned potential PET-MAD, 64 runs (168 atoms): 2,572 to 6,268 s each on 4 vCPUs (AMD EPYC, Intel Xeon).", "r²SCAN relaxation in our DFT code, 128 runs (168 atoms): 143 to 1,090 s each on 16 vCPUs (AMD EPYC, Intel Xeon).", "HSE06 single point in our DFT code, 4 runs (168 atoms): 658 to 1,428 s each on 16 vCPUs (AMD EPYC, Intel Xeon)."]}